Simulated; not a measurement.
{"series": "OH, at the dangling bond that H111 leaves in a stack of SiO₂ on Si(001) (model 3), and in stacks of the same bonding, by the channel's share of Ge", "what_changes": "the channel's share of Ge", "about": "These values are gathered from the members' own records, and the series may have further members that aren't given here. A pair of members is compared in the methods that have both. The methods disagree on it if two put it in opposite orders, each by more than any stated margin, and it's otherwise too close to tell if one is within that margin. Signs are counted likewise. A percentage is null where the mean size is within the margin. Agreement between methods doesn't show that they're right.", "quantities": [{"quantity": "the binding energy against the free atoms or radicals, in eV, with the Fermi level at mid-gap in the material that each member names", "methods_and_checks": [{"for": ["25%: a dangling bond on Si, backed by two Si and one O, with Si₀.₇₅Ge₀.₂₅"], "about": "Plane-wave PAW DFT, with waves that fade out about a cutoff of 510 eV and end at 561, the one k-point (¼, ¼, ¼) and 0.01 eV of Gaussian smearing. The meta-GGA r²SCAN and the screened hybrid HSE06 each relaxed all the atoms, at a fixed lattice. The learned potential PET-MAD proposed the forms. Each defect is in its lowest held charge, and a group such as OH is whole unless a note says otherwise. A layer's band edges are calculated apart, in the same functional on a k-mesh, and lined up by the potential at its inner atoms. They are the bulk material's, and lack a thin layer's confinement, though a monolayer's are those of the lone sheet. A crystal's have r²SCAN's shift from spin–orbit coupling, which nothing else has, and a glass's lie in the tails of its bands. Against 10 measured activation energies of H₂'s reaction with dangling bonds and of the H's loss, with zero-point terms, HSE06 was 0.35 eV off on average (16% of their size). That missed our marks, but beat predicting no change between like cases. The others' mean misses were: HISS 0.36 eV (17%), r²SCAN 0.39 eV (18%). At the Si and Ge of a channel, its barriers counted from H₂ in the gas were on average 0.33 eV too low (21%), and its energies to free an H atom 0.48 eV too high (18%). Some of the measured barriers count from H₂ dissolved in the oxide, which could move that first error by 0.1 eV (6%) either way. Those are all in Si, SiGe, SiC or SiO₂, and no other material's, passivant's or step's energy was checked. r²SCAN's anharmonic X–H stretches were on average 2.6% from 12 measured ones, some of them on free surfaces. That failed our check, as it did no better between like cases than predicting no change. Against 10 measured levels of dangling bonds at Si and SiC under SiO₂, HSE06 was 0.58 eV off on average (28% of the gap). That failed our check, as it did no better between like cases than predicting no change. On Si its +1/0 levels were on average 0.31 eV too low (28%), and its 0/−1 levels 0.13 eV too high (12%). On SiC those of a C adatom over a second-layer C, which may not be the measured centre, were 2.01 eV too high (62%). Against 46 measured levels of main-group defects in bulk crystals, placed in the middle of such stacks' channels, HSE06 gave a value for 43, and was 0.13 eV off on average (7% of the gap). That missed our marks, but beat predicting no change between like cases. Against 24 measured levels of transition metals placed likewise, HSE06 was 0.18 eV off on average (13% of the gap). That passed our check. Against 9 measured levels in insulators, which are less surely assigned, HSE06 gave a value for 7, and was 0.54 eV off on average (8% of the insulator's calculated gap), mostly too low. That missed our marks, but beat predicting no change between like cases. Against 36 measured valence offsets at insulators, HSE06 was 0.73 eV off on average (36% of their size), mostly too low. That missed our marks, but beat predicting no change between like cases. HSE06's isotropic hyperfine couplings were a median of 22% from 9 measured ones. That missed our marks, but beat predicting no change between like cases. On SiO₂ on strained Si₀.₇₅Ge₀.₂₅(001): The disorder of so small a cell leaves a built-in field of about 0.5 V/nm in the film, in HSE06, which shifts its levels with depth. The alloy's order has two planes of pure Si and two of half Ge in turn, which a trend with depth will follow. The three planes beside interface 2 have no Ge."}, {"for": ["50%: a dangling bond on Si, backed by one Ge, one O and one Si, with Si₀.₅Ge₀.₅"], "about": "Plane-wave PAW DFT, with waves that fade out about a cutoff of 510 eV and end at 561, the one k-point (¼, ¼, ¼) and 0.01 eV of Gaussian smearing. The meta-GGA r²SCAN and the screened hybrid HSE06 each relaxed all the atoms, at a fixed lattice. The learned potential PET-MAD proposed the forms. Each defect is in its lowest held charge, and a group such as OH is whole unless a note says otherwise. A layer's band edges are calculated apart, in the same functional on a k-mesh, and lined up by the potential at its inner atoms. They are the bulk material's, and lack a thin layer's confinement, though a monolayer's are those of the lone sheet. A crystal's have r²SCAN's shift from spin–orbit coupling, which nothing else has, and a glass's lie in the tails of its bands. Against 10 measured activation energies of H₂'s reaction with dangling bonds and of the H's loss, with zero-point terms, HSE06 was 0.35 eV off on average (16% of their size). That missed our marks, but beat predicting no change between like cases. The others' mean misses were: HISS 0.36 eV (17%), r²SCAN 0.39 eV (18%). At the Si and Ge of a channel, its barriers counted from H₂ in the gas were on average 0.33 eV too low (21%), and its energies to free an H atom 0.48 eV too high (18%). Some of the measured barriers count from H₂ dissolved in the oxide, which could move that first error by 0.1 eV (6%) either way. Those are all in Si, SiGe, SiC or SiO₂, and no other material's, passivant's or step's energy was checked. r²SCAN's anharmonic X–H stretches were on average 2.6% from 12 measured ones, some of them on free surfaces. That failed our check, as it did no better between like cases than predicting no change. Against 10 measured levels of dangling bonds at Si and SiC under SiO₂, HSE06 was 0.58 eV off on average (28% of the gap). That failed our check, as it did no better between like cases than predicting no change. On Si its +1/0 levels were on average 0.31 eV too low (28%), and its 0/−1 levels 0.13 eV too high (12%). On SiC those of a C adatom over a second-layer C, which may not be the measured centre, were 2.01 eV too high (62%). Against 46 measured levels of main-group defects in bulk crystals, placed in the middle of such stacks' channels, HSE06 gave a value for 43, and was 0.13 eV off on average (7% of the gap). That missed our marks, but beat predicting no change between like cases. Against 24 measured levels of transition metals placed likewise, HSE06 was 0.18 eV off on average (13% of the gap). That passed our check. Against 9 measured levels in insulators, which are less surely assigned, HSE06 gave a value for 7, and was 0.54 eV off on average (8% of the insulator's calculated gap), mostly too low. That missed our marks, but beat predicting no change between like cases. Against 36 measured valence offsets at insulators, HSE06 was 0.73 eV off on average (36% of their size), mostly too low. That missed our marks, but beat predicting no change between like cases. HSE06's isotropic hyperfine couplings were a median of 22% from 9 measured ones. That missed our marks, but beat predicting no change between like cases. For SiO₂ on strained Si₀.₅Ge₀.₅(001), the HSE06 barrier for electrons from Si₀.₅Ge₀.₅ into amorphous SiO₂, as a mean over its interfaces, is 0.70 eV (23%) under one laboratory's measurement. On SiO₂ on strained Si₀.₅Ge₀.₅(001): The disorder of so small a cell leaves a built-in field of about 0.5 V/nm in the film, in HSE06, which shifts its levels with depth."}], "members": [{"member": "25%: a dangling bond on Si, backed by two Si and one O, with Si₀.₇₅Ge₀.₂₅", "note": "The stack was built round an H atom at this site, so a larger passivant may have less room than one that was there as the insulator grew.", "HSE06": 4.39, "HISS": 4.45, "r²SCAN": 4.54}, {"member": "50%: a dangling bond on Si, backed by one Ge, one O and one Si, with Si₀.₅Ge₀.₅", "note": "The stack was built round an H atom at this site, so a larger passivant may have less room than one that was there as the insulator grew.", "HSE06": 4.37, "HISS": 4.44, "r²SCAN": 4.52}], "agreement": {"margin": 0.05, "all methods": {"on_each_member's_sign": {"agree": 2, "disagree": 0}, "on_each_pair's_order": {"agree": 0, "disagree": 0, "too_close_to_tell": 1}}, "HISS against HSE06": {"on_each_member's_sign": {"agree": 2, "disagree": 0}, "on_each_pair's_order": {"agree": 0, "disagree": 0, "too_close_to_tell": 1}, "mean_difference": 0.065, "mean_absolute_difference_as_percent_of_the_mean_size": 1.5, "mean_absolute_difference_in_changes_between_members_as_percent_of_their_mean_size": null}, "r²SCAN against HSE06": {"on_each_member's_sign": {"agree": 2, "disagree": 0}, "on_each_pair's_order": {"agree": 0, "disagree": 0, "too_close_to_tell": 1}, "mean_difference": 0.15, "mean_absolute_difference_as_percent_of_the_mean_size": 3.4, "mean_absolute_difference_in_changes_between_members_as_percent_of_their_mean_size": null}}}, {"quantity": "the energy that passivation takes up, in eV, with atoms exchanged with their elements and the Fermi level at mid-gap in the material that each member names", "methods_and_checks": [{"for": ["25%: a dangling bond on Si, backed by two Si and one O, with Si₀.₇₅Ge₀.₂₅"], "about": "Plane-wave PAW DFT, with waves that fade out about a cutoff of 510 eV and end at 561, the one k-point (¼, ¼, ¼) and 0.01 eV of Gaussian smearing. The meta-GGA r²SCAN and the screened hybrid HSE06 each relaxed all the atoms, at a fixed lattice. The learned potential PET-MAD proposed the forms. Each defect is in its lowest held charge, and a group such as OH is whole unless a note says otherwise. A layer's band edges are calculated apart, in the same functional on a k-mesh, and lined up by the potential at its inner atoms. They are the bulk material's, and lack a thin layer's confinement, though a monolayer's are those of the lone sheet. A crystal's have r²SCAN's shift from spin–orbit coupling, which nothing else has, and a glass's lie in the tails of its bands. Against 10 measured activation energies of H₂'s reaction with dangling bonds and of the H's loss, with zero-point terms, HSE06 was 0.35 eV off on average (16% of their size). That missed our marks, but beat predicting no change between like cases. The others' mean misses were: HISS 0.36 eV (17%), r²SCAN 0.39 eV (18%). At the Si and Ge of a channel, its barriers counted from H₂ in the gas were on average 0.33 eV too low (21%), and its energies to free an H atom 0.48 eV too high (18%). Some of the measured barriers count from H₂ dissolved in the oxide, which could move that first error by 0.1 eV (6%) either way. Those are all in Si, SiGe, SiC or SiO₂, and no other material's, passivant's or step's energy was checked. r²SCAN's anharmonic X–H stretches were on average 2.6% from 12 measured ones, some of them on free surfaces. That failed our check, as it did no better between like cases than predicting no change. Against 10 measured levels of dangling bonds at Si and SiC under SiO₂, HSE06 was 0.58 eV off on average (28% of the gap). That failed our check, as it did no better between like cases than predicting no change. On Si its +1/0 levels were on average 0.31 eV too low (28%), and its 0/−1 levels 0.13 eV too high (12%). On SiC those of a C adatom over a second-layer C, which may not be the measured centre, were 2.01 eV too high (62%). Against 46 measured levels of main-group defects in bulk crystals, placed in the middle of such stacks' channels, HSE06 gave a value for 43, and was 0.13 eV off on average (7% of the gap). That missed our marks, but beat predicting no change between like cases. Against 24 measured levels of transition metals placed likewise, HSE06 was 0.18 eV off on average (13% of the gap). That passed our check. Against 9 measured levels in insulators, which are less surely assigned, HSE06 gave a value for 7, and was 0.54 eV off on average (8% of the insulator's calculated gap), mostly too low. That missed our marks, but beat predicting no change between like cases. Against 36 measured valence offsets at insulators, HSE06 was 0.73 eV off on average (36% of their size), mostly too low. That missed our marks, but beat predicting no change between like cases. HSE06's isotropic hyperfine couplings were a median of 22% from 9 measured ones. That missed our marks, but beat predicting no change between like cases. On SiO₂ on strained Si₀.₇₅Ge₀.₂₅(001): The disorder of so small a cell leaves a built-in field of about 0.5 V/nm in the film, in HSE06, which shifts its levels with depth. The alloy's order has two planes of pure Si and two of half Ge in turn, which a trend with depth will follow. The three planes beside interface 2 have no Ge."}, {"for": ["50%: a dangling bond on Si, backed by one Ge, one O and one Si, with Si₀.₅Ge₀.₅"], "about": "Plane-wave PAW DFT, with waves that fade out about a cutoff of 510 eV and end at 561, the one k-point (¼, ¼, ¼) and 0.01 eV of Gaussian smearing. The meta-GGA r²SCAN and the screened hybrid HSE06 each relaxed all the atoms, at a fixed lattice. The learned potential PET-MAD proposed the forms. Each defect is in its lowest held charge, and a group such as OH is whole unless a note says otherwise. A layer's band edges are calculated apart, in the same functional on a k-mesh, and lined up by the potential at its inner atoms. They are the bulk material's, and lack a thin layer's confinement, though a monolayer's are those of the lone sheet. A crystal's have r²SCAN's shift from spin–orbit coupling, which nothing else has, and a glass's lie in the tails of its bands. Against 10 measured activation energies of H₂'s reaction with dangling bonds and of the H's loss, with zero-point terms, HSE06 was 0.35 eV off on average (16% of their size). That missed our marks, but beat predicting no change between like cases. The others' mean misses were: HISS 0.36 eV (17%), r²SCAN 0.39 eV (18%). At the Si and Ge of a channel, its barriers counted from H₂ in the gas were on average 0.33 eV too low (21%), and its energies to free an H atom 0.48 eV too high (18%). Some of the measured barriers count from H₂ dissolved in the oxide, which could move that first error by 0.1 eV (6%) either way. Those are all in Si, SiGe, SiC or SiO₂, and no other material's, passivant's or step's energy was checked. r²SCAN's anharmonic X–H stretches were on average 2.6% from 12 measured ones, some of them on free surfaces. That failed our check, as it did no better between like cases than predicting no change. Against 10 measured levels of dangling bonds at Si and SiC under SiO₂, HSE06 was 0.58 eV off on average (28% of the gap). That failed our check, as it did no better between like cases than predicting no change. On Si its +1/0 levels were on average 0.31 eV too low (28%), and its 0/−1 levels 0.13 eV too high (12%). On SiC those of a C adatom over a second-layer C, which may not be the measured centre, were 2.01 eV too high (62%). Against 46 measured levels of main-group defects in bulk crystals, placed in the middle of such stacks' channels, HSE06 gave a value for 43, and was 0.13 eV off on average (7% of the gap). That missed our marks, but beat predicting no change between like cases. Against 24 measured levels of transition metals placed likewise, HSE06 was 0.18 eV off on average (13% of the gap). That passed our check. Against 9 measured levels in insulators, which are less surely assigned, HSE06 gave a value for 7, and was 0.54 eV off on average (8% of the insulator's calculated gap), mostly too low. That missed our marks, but beat predicting no change between like cases. Against 36 measured valence offsets at insulators, HSE06 was 0.73 eV off on average (36% of their size), mostly too low. That missed our marks, but beat predicting no change between like cases. HSE06's isotropic hyperfine couplings were a median of 22% from 9 measured ones. That missed our marks, but beat predicting no change between like cases. For SiO₂ on strained Si₀.₅Ge₀.₅(001), the HSE06 barrier for electrons from Si₀.₅Ge₀.₅ into amorphous SiO₂, as a mean over its interfaces, is 0.70 eV (23%) under one laboratory's measurement. On SiO₂ on strained Si₀.₅Ge₀.₅(001): The disorder of so small a cell leaves a built-in field of about 0.5 V/nm in the film, in HSE06, which shifts its levels with depth."}], "members": [{"member": "25%: a dangling bond on Si, backed by two Si and one O, with Si₀.₇₅Ge₀.₂₅", "note": "The stack was built round an H atom at this site, so a larger passivant may have less room than one that was there as the insulator grew.", "HSE06": -4.0, "HISS": -4.23, "r²SCAN": -4.09}, {"member": "50%: a dangling bond on Si, backed by one Ge, one O and one Si, with Si₀.₅Ge₀.₅", "note": "The stack was built round an H atom at this site, so a larger passivant may have less room than one that was there as the insulator grew.", "HSE06": -3.98, "HISS": -4.21, "r²SCAN": -4.07}], "agreement": {"margin": 0.05, "all methods": {"on_each_member's_sign": {"agree": 2, "disagree": 0}, "on_each_pair's_order": {"agree": 0, "disagree": 0, "too_close_to_tell": 1}}, "HISS against HSE06": {"on_each_member's_sign": {"agree": 2, "disagree": 0}, "on_each_pair's_order": {"agree": 0, "disagree": 0, "too_close_to_tell": 1}, "mean_difference": -0.23, "mean_absolute_difference_as_percent_of_the_mean_size": 5.8, "mean_absolute_difference_in_changes_between_members_as_percent_of_their_mean_size": null}, "r²SCAN against HSE06": {"on_each_member's_sign": {"agree": 2, "disagree": 0}, "on_each_pair's_order": {"agree": 0, "disagree": 0, "too_close_to_tell": 1}, "mean_difference": -0.09, "mean_absolute_difference_as_percent_of_the_mean_size": 2.3, "mean_absolute_difference_in_changes_between_members_as_percent_of_their_mean_size": null}}}]}